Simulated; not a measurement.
{"formula": "BaGeTeO6", "space_group": "P-6c2", "property": "infrared spectrum", "method": {"name": "r²SCAN, from the harmonic vibrations at Γ and the Born charges", "program": "dft", "known_error": "In our tests of r²SCAN on 200 measured infrared and Raman lines of 41 crystals, half of the frequencies were within 1.6% and nine in ten within 7%, soft ones worst, but no intensity was compared with a measurement."}, "notes": ["By symmetry, the optical modes are 3A1′ + 8E″, seen in Raman spectra alone; 5A2″, seen in infrared spectra alone; 9E′, seen in both Raman and infrared spectra; and 4A1″ + 5A2′, seen in neither.", "Only a few kinds of bond are examined in naming a mode's motion, so it may also stretch others.", "The lines are at their harmonic, transverse frequencies. Stability away from Γ wasn't calculated. Intensities are areas, averaged over directions and for a mole of the formula as it's written. A relative one has the largest as 100, and is null where symmetry forbids the line. Brackets give the direction of the field that is absorbed. Only the main shares of the kinetic energy are given.", "The values leave out spin–orbit coupling.", "The remaining notes are on the crystal's structure and ground state.", "The gap in r²SCAN is typically 20 to 30% too narrow, by our tests."], "structure": {"cell": {"a": 5.109, "c": 11.669}, "sites": [["Ba", "2b", 0, 0, 0.25], ["Ge", "2c", "1/3", "2/3", 0], ["Te", "2e", "2/3", "1/3", 0], ["O", "12l", 0.0039, 0.3885, 0.093]], "relaxed_in": "r²SCAN", "starting_structure": "a calculated one from the Open Quantum Materials Database"}, "values": {"infrared_active_lines": 14, "strongest_line_cm-1": 524, "its_intensity_km_per_mol": 2150, "total_intensity_km_per_mol": 5378, "highest_polar_longitudinal_frequency_cm-1": 734, "lines": [{"frequency_cm-1": 55, "symmetry": "E″", "relative_intensity": null, "raman_active": true, "kinetic_energy": "Te 43%, O 33%, Ge 24%"}, {"frequency_cm-1": 85, "symmetry": "E′ (⊥ c)", "relative_intensity": 0, "raman_active": true, "kinetic_energy": "Ba 100%"}, {"frequency_cm-1": 101, "symmetry": "A2′", "relative_intensity": null, "raman_active": false, "kinetic_energy": "Te 43%, O 34%, Ge 23%"}, {"frequency_cm-1": 104, "symmetry": "E′ (⊥ c)", "relative_intensity": 5, "raman_active": true, "kinetic_energy": "Ba 68%"}, {"frequency_cm-1": 127, "symmetry": "A2″ (∥ c)", "relative_intensity": 7, "raman_active": false, "kinetic_energy": "Ba 62%, O 24%"}, {"frequency_cm-1": 157, "symmetry": "A1″", "relative_intensity": null, "raman_active": false, "kinetic_energy": "Ba 99%"}, {"frequency_cm-1": 180, "symmetry": "A2″ (∥ c)", "relative_intensity": 0, "raman_active": false, "kinetic_energy": "Ge 54%, Te 41%"}, {"frequency_cm-1": 181, "symmetry": "A2′", "relative_intensity": null, "raman_active": false, "kinetic_energy": "Ge 56%, Te 39%"}, {"frequency_cm-1": 216, "symmetry": "E″", "relative_intensity": null, "raman_active": true, "kinetic_energy": "O 100%"}, {"frequency_cm-1": 220, "symmetry": "E′ (⊥ c)", "relative_intensity": 0, "raman_active": true, "kinetic_energy": "O 99%"}, {"frequency_cm-1": 285, "symmetry": "A2″ (∥ c)", "relative_intensity": 0, "raman_active": false, "kinetic_energy": "O 87%"}, {"frequency_cm-1": 288, "symmetry": "A2′", "relative_intensity": null, "raman_active": false, "kinetic_energy": "O 92%"}, {"frequency_cm-1": 294, "symmetry": "A1″", "relative_intensity": null, "raman_active": false, "kinetic_energy": "O 99%"}, {"frequency_cm-1": 302, "symmetry": "A1′", "relative_intensity": null, "raman_active": true, "kinetic_energy": "O 100%"}, {"frequency_cm-1": 316, "symmetry": "E″", "relative_intensity": null, "raman_active": true, "kinetic_energy": "O 83%"}, {"frequency_cm-1": 321, "symmetry": "E′ (⊥ c)", "relative_intensity": 56, "raman_active": true, "kinetic_energy": "O 81%"}, {"frequency_cm-1": 347, "symmetry": "E″", "relative_intensity": null, "raman_active": true, "kinetic_energy": "Ge 60%, Te 34%"}, {"frequency_cm-1": 349, "symmetry": "E′ (⊥ c)", "relative_intensity": 2, "raman_active": true, "kinetic_energy": "Ge 58%, Te 35%"}, {"frequency_cm-1": 445, "symmetry": "E″", "relative_intensity": null, "raman_active": true, "kinetic_energy": "O 94%", "motion": "stretches Ge–O"}, {"frequency_cm-1": 449, "symmetry": "E′ (⊥ c)", "relative_intensity": 22, "raman_active": true, "kinetic_energy": "O 95%", "motion": "stretches Ge–O"}, {"frequency_cm-1": 520, "symmetry": "E″", "relative_intensity": null, "raman_active": true, "kinetic_energy": "O 89%", "motion": "stretches Ge–O and Te–O"}, {"frequency_cm-1": 524, "symmetry": "E′ (⊥ c)", "relative_intensity": 100, "raman_active": true, "kinetic_energy": "O 89%", "motion": "stretches Ge–O and Te–O"}, {"frequency_cm-1": 569, "symmetry": "A2″ (∥ c)", "relative_intensity": 25, "raman_active": false, "kinetic_energy": "O 79%, Ge 16%", "motion": "stretches Ge–O"}, {"frequency_cm-1": 589, "symmetry": "E″", "relative_intensity": null, "raman_active": true, "kinetic_energy": "O 100%", "motion": "stretches Te–O"}, {"frequency_cm-1": 590, "symmetry": "E′ (⊥ c)", "relative_intensity": 0, "raman_active": true, "kinetic_energy": "O 100%", "motion": "stretches Te–O"}, {"frequency_cm-1": 602, "symmetry": "A2′", "relative_intensity": null, "raman_active": false, "kinetic_energy": "O 92%", "motion": "stretches Ge–O"}, {"frequency_cm-1": 656, "symmetry": "A1″", "relative_intensity": null, "raman_active": false, "kinetic_energy": "O 100%", "motion": "stretches Ge–O"}, {"frequency_cm-1": 657, "symmetry": "A1′", "relative_intensity": null, "raman_active": true, "kinetic_energy": "O 100%", "motion": "stretches Ge–O"}, {"frequency_cm-1": 659, "symmetry": "A2″ (∥ c)", "relative_intensity": 24, "raman_active": false, "kinetic_energy": "O 84%", "motion": "stretches Te–O"}, {"frequency_cm-1": 703, "symmetry": "E″", "relative_intensity": null, "raman_active": true, "kinetic_energy": "O 97%", "motion": "stretches Te–O"}, {"frequency_cm-1": 703, "symmetry": "E′ (⊥ c)", "relative_intensity": 7, "raman_active": true, "kinetic_energy": "O 96%", "motion": "stretches Te–O"}, {"frequency_cm-1": 712, "symmetry": "A1′", "relative_intensity": null, "raman_active": true, "kinetic_energy": "O 100%", "motion": "stretches Te–O"}, {"frequency_cm-1": 712, "symmetry": "A1″", "relative_intensity": null, "raman_active": false, "kinetic_energy": "O 100%", "motion": "stretches Te–O"}, {"frequency_cm-1": 734, "symmetry": "A2′", "relative_intensity": null, "raman_active": false, "kinetic_energy": "O 77%, Te 16%", "motion": "stretches Te–O"}]}, "ground_state": {"method": "r²SCAN", "program": "dft", "energy_above_hull_meV_per_atom": 0, "magnetic_order": "none"}, "notes_on_the_results": {"notes": ["The Born charges, as means over directions and each element's atoms, are 2.81 for Ba, 3.73 for Ge, 4.63 for Te and −1.86 for O. A line's dipole needn't follow from the mean Born charges, since their principal values run from 2.42 to 3.61 for Ba, from 2.38 to 4.41 for Ge, from 3.41 to 5.24 for Te and from −2.41 to −1.17 for O."]}, "run_times": {"this_property": ["r²SCAN DFPT Γ-point phonons, permittivity and Born charges with their ground state (18 atoms, 50 k-points, further k-points of its own for the field's response): 74 s on 16 vCPUs (Intel Xeon)."]}}